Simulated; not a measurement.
{"material": "amorphous Ge₂₀Si₁₂As₅Se₆₃", "nominal_atomic_percent": {"As": 5.0, "Ge": 20.0, "Se": 63.0, "Si": 12.0}, "how_its_cells_were_made": "A learned potential (a NEP) cooled 6 melts of about 100 atoms (starting temperature 1200 K) at 0.7 K/ps, under 0.3 GPa, and another, PET-MAD, annealed them. VASP, in r²SCAN+rVV10 without spin, then relaxed each glass's atoms and volume at 0 K. The melts were cooled under a load, which was chosen to bring six trial glasses near their measured densities. So fast a quench leaves more disorder than a real glass has, and the composition may really crystallise or unmix.", "cell": "Number 2 of 6. One cell's values scatter about the glass's.", "atoms_in_the_cell": {"As": 6, "Ge": 20, "Se": 64, "Si": 12}, "structure": {"method": "A learned potential's quench, last relaxed in r²SCAN+rVV10 by our DFT code.", "cubic_cell_side_angstrom": 14.683, "positions_angstrom": {"As": [[4.34, 9.81, 4.73], [13.97, 10.7, 6.97], [13.59, 11.85, 10.42], [5.27, 4.28, 8.47], [6.68, 11.22, 9.42], [10.8, 3.03, 11.09]], "Ge": [[9.57, 0.69, 9.34], [1.13, 12.98, 2.48], [12.53, 10.73, 4.09], [10.73, 8.19, 5.47], [3.42, 1.05, 5.59], [14.07, 4.78, 6.13], [2.22, 4.44, 7.35], [1.47, 2.05, 2.38], [6.9, 1.4, 7.0], [4.31, 12.42, 2.67], [9.44, 2.97, 4.76], [7.26, 6.65, 0.32], [4.14, 12.97, 13.78], [3.91, 13.34, 10.41], [13.07, 8.44, 2.07], [1.24, 12.1, 9.7], [11.45, 13.93, 12.1], [5.9, 9.03, 6.44], [12.77, 0.95, 0.56], [0.29, 14.67, 13.93]], "Se": [[11.39, 12.07, 13.54], [6.0, 4.72, 3.24], [13.34, 8.43, 4.45], [8.3, 7.75, 13.2], [11.36, 14.12, 1.94], [5.94, 11.17, 13.76], [6.11, 4.94, 11.77], [6.01, 11.1, 3.61], [2.89, 13.41, 4.33], [8.54, 14.42, 7.47], [1.53, 10.69, 7.82], [5.54, 1.87, 8.89], [4.33, 8.31, 8.06], [4.28, 4.18, 6.24], [14.26, 1.06, 3.47], [10.65, 5.96, 10.31], [1.06, 6.39, 6.58], [10.42, 10.68, 5.04], [12.73, 10.76, 1.73], [11.13, 1.29, 13.25], [8.17, 3.42, 6.72], [4.79, 8.47, 11.72], [7.65, 7.77, 9.74], [7.83, 7.9, 2.24], [5.5, 14.0, 1.27], [9.78, 13.37, 10.54], [8.24, 4.48, 0.25], [9.72, 5.1, 3.78], [2.82, 11.4, 11.35], [2.14, 0.25, 0.96], [3.27, 2.65, 3.66], [2.31, 5.41, 12.82], [11.36, 7.06, 1.18], [12.46, 8.47, 12.56], [8.53, 2.39, 10.66], [7.55, 10.52, 7.31], [13.59, 14.13, 11.1], [14.03, 6.64, 9.64], [14.1, 12.19, 5.03], [8.75, 11.6, 1.54], [5.13, 14.51, 11.98], [4.31, 2.9, 14.22], [8.35, 1.93, 2.92], [1.98, 14.34, 9.39], [3.11, 4.52, 9.54], [5.81, 0.52, 5.15], [12.82, 12.38, 8.22], [11.83, 5.11, 6.89], [7.35, 7.3, 5.71], [8.37, 14.3, 14.04], [0.46, 2.86, 7.03], [4.99, 12.6, 8.44], [11.28, 8.67, 7.87], [11.52, 1.92, 5.2], [0.98, 3.96, 1.09], [4.89, 6.73, 0.15], [13.75, 4.81, 3.79], [0.15, 7.61, 0.73], [13.14, 5.05, 13.07], [11.64, 1.91, 9.19], [4.21, 7.7, 3.61], [0.92, 1.92, 12.55], [2.64, 11.19, 1.59], [11.88, 3.08, 1.4]], "Si": [[2.07, 3.36, 13.86], [6.36, 6.92, 3.69], [8.08, 4.14, 2.49], [7.12, 12.6, 0.28], [12.96, 7.01, 14.24], [12.76, 2.79, 3.45], [12.59, 6.52, 11.41], [10.03, 13.12, 0.41], [6.68, 7.18, 11.7], [5.71, 9.02, 9.71], [4.49, 5.02, 13.4], [12.0, 6.65, 8.54]]}}, "density": {"method": "The volume that VASP's r²SCAN+rVV10 gave after the learned potential's quench.", "known_error": "It was about 4% under the measured density in 32 chalcogenide glasses and films.", "g_per_cm3": 3.83}, "thermal_conductivity": {"method": "Calculated by the harmonic theory of Allen and Feldman, in r²SCAN+rVV10 without spin, by our plane-wave PAW DFT code. That relaxed the cell's atoms again at its volume, to 0.003 eV/Å, and found its force constants by perturbation theory, at 300 eV and Γ. They were interpolated to 4×4×4 wavevectors, with the long-ranged forces of the Born charges. A mode's diffusivity sums its couplings to the others by the heat flux, and we gave that sum's delta function a Gaussian's standard deviation of 0.43 meV, which is four spacings of the lower half of the modes. The modes have Bose–Einstein statistics, and the structure is frozen at every temperature. Anharmonicity, the long free paths of sound waves, any electrons' heat and a film's interfaces are left out.", "known_error": "It usually reads low, and it failed its check on changes. For about 35 chalcogenide glasses and films at room temperature, it gave a median of about 0.75 of the measured value, and 0.6 to 1.15 for eight in ten. Most bulk selenides read about 0.7, as did Ge₂Sb₂Te₅, the best-measured film, while one laboratory's films and two Te-rich glasses mostly read high. It followed the changes among bulk Ge–Ga–Se glasses, but among like tellurides it did worse than assuming none. Other temperatures are unchecked, and many such glasses soften or crystallise below 600 K.", "at_300_k_w_per_m_k": 0.14, "along_x_y_and_z_at_300_k_w_per_m_k": [0.132, 0.0933, 0.196], "by_temperature_w_per_m_k": {"100 K": 0.125, "150 K": 0.133, "200 K": 0.137, "250 K": 0.139, "300 K": 0.14, "400 K": 0.142, "500 K": 0.142, "600 K": 0.143}}, "dielectric_response": {"method": "Perturbation theory in r²SCAN+rVV10 by our DFT code, on one shifted k-point, with the ions' part from the harmonic modes at Γ. One soft mode can dominate that part in a cell.", "known_error": "These weren't checked against measurements, and defect levels in a quenched cell's gap can inflate them. In 99 chalcogenide cells the electronic constant was a median 6% above that of a method in VASP, and the static one 9%.", "electronic_dielectric_constant": 5.62, "static_dielectric_constant": 9.58, "mean_born_charges_e": {"As": 1.21, "Ge": 2.21, "Se": -1.24, "Si": 2.31}}, "run_times": ["r²SCAN+rVV10 relaxation, perturbation theory with a field and Allen–Feldman sums in our DFT code (102 atoms): 1,077 s on 16 vCPUs (AMD EPYC)."]}